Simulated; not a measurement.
{"formula": "C9H11ClCuN6", "space_group": "Pmn2_1", "property": "band gap", "method": {"name": "HSE06, without phonons or spin–orbit coupling", "program": "dft", "known_error": "In our tests on 44 magnetic insulators of 3d metals, HSE06 missed the measured gap, mostly an edge of absorption, by 0.7 eV on average, and was usually too wide."}, "notes": ["Whether the gap is direct is judged in the zone of the magnetic cell, which is twice as large as the crystal's primitive cell and folds its bands.", "Excitations within a partly filled d shell can absorb light far below this gap.", "The remaining notes are on the crystal's structure and ground state.", "r²SCAN binds monovalent Cu in halides too weakly against divalent Cu and the metal, by 0.3 to 0.5 eV for each Cu atom in our tests against measurement. So it makes the real CuCl, CuBr and CuI unstable, and halides with less Cu too stable.", "r²SCAN+rVV10 can choose the wrong magnetic order, or give one to a crystal that really has none."], "values": {"band_gap_eV": 3.86, "gap_type": "direct", "least_direct_gap_eV": 3.86, "sizes_of_the_largest_moments_within_atomic_spheres_μB": {"Cu": 0.73}}, "structure": {"cell": {"a": 13.534, "b": 6.072, "c": 7.02}, "sites": [["Cu", "2a", 0, 0.1819, -0.0036], ["C", "2a", 0, 0.5679, 0.2264], ["C", "2a", 0, 0.6836, 0.9349], ["C", "2a", 0, 0.7937, 0.2285], ["C", "4b", 0.1943, 0.6948, 0.5435], ["C", "4b", 0.2079, 0.0225, 0.0961], ["C", "4b", 0.2106, 0.3614, 0.0009], ["N", "2a", 0, 0.5003, 0.0406], ["N", "2a", 0, 0.8652, 0.0432], ["N", "4b", 0.1498, 0.1838, 0.0346], ["N", "4b", 0.1977, 0.9095, 0.6039], ["H", "2a", 0, 0.4502, 0.3419], ["H", "2a", 0, 0.6846, 0.7813], ["H", "2a", 0, 0.9088, 0.3461], ["H", "4b", 0.1269, 0.6012, 0.5368], ["H", "4b", 0.1377, 1.0061, 0.6364], ["H", "4b", 0.1842, 0.8601, 0.138], ["H", "4b", 0.182, 0.5148, 0.9475], ["Cl", "2a", 0, 0.1967, 0.6348]], "relaxed_in": "r²SCAN+rVV10", "starting_structure": "a measured one from the Crystallography Open Database"}, "ground_state": {"method": "r²SCAN+rVV10", "program": "dft", "energy_above_hull_meV_per_atom": 191, "band_gap_eV": 1.92, "magnetic_order": "antiferromagnetic"}, "notes_on_the_results": {"notes": ["The remaining notes are on the crystal's structure and ground state.", "Its volume ends 5% smaller than in the measured structure from which it began. The calculation leaves out thermal and zero-point expansion."]}, "run_times": {"this_property": ["HSE06 single point with band energies (112 atoms, 4 k-points, bands at 6 k-points, spin-polarised): 2.4 min on 32 vCPUs (AMD EPYC)."]}}